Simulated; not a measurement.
{"formula": "Pd3Pt3In2", "space_group": "Pmmm", "property": "plasma frequency and Fermi velocity", "method": {"name": "r²SCAN", "program": "The DFT code and BoltzTraP2 26.3.1", "known_error": "In our tests on 28 metals, its plasma frequencies missed the measured ones by 13% in the median and were mostly too high, most of all in the magnets Fe and FeSn, at 1.7 and 2.6 times the measured."}, "notes": ["BoltzTraP2 interpolated the bands from 4777 irreducible k-points. The sums over the Fermi surface are at 300 K, without spin–orbit coupling. The plasma frequency is Drude's, unscreened. All electrons are taken to have one mean free path λ, which isn't calculated. Correlations that make electrons heavier are left out."], "structure": {"cell": {"a": 3.957, "b": 4.009, "c": 8.109}, "sites": [["Pd", "1a", 0, 0, 0], ["Pd", "2r", 0, 0.5, 0.2503], ["Pt", "1c", 0, 0, 0.5], ["Pt", "1f", 0.5, 0.5, 0], ["Pt", "1h", 0.5, 0.5, 0.5], ["In", "2s", 0.5, 0, 0.2482]], "relaxed_in": "r²SCAN", "starting_structure": "a calculated one from the Alexandria database"}, "values": {"plasma_frequency_eV": 4.78, "rms_fermi_velocity_1e5_m_per_s": 4.15, "resistivity_times_mean_free_path_1e-16_ohm_m2": 10.5, "lowest_plasma_frequency_eV": 4.27, "highest_plasma_frequency_eV": 5.16, "resistivity_times_mean_free_path_along_best_axis_1e-16_ohm_m2": 9.22, "resistivity_times_mean_free_path_along_worst_axis_1e-16_ohm_m2": 12.5}, "ground_state": {"method": "r²SCAN", "program": "dft", "energy_above_hull_meV_per_atom": 11, "magnetic_order": "none"}, "notes_on_the_results": {"notes": ["The plasma frequency is 5.16 eV along a, 4.86 along b and 4.27 along c, with a root mean square of 4.78. On their own k-mesh, these sums have 0.82 states per eV and atom at the Fermi level.", "The resistivity times λ is 9.22 × 10⁻¹⁶ Ω m² along a, 10.4 along b and 12.5 along c, with a harmonic mean of 10.5."]}, "run_times": {"this_property": ["r²SCAN single point with band energies (8 atoms, 360 k-points, bands at 107 k-points): 28 s on 4 vCPUs (AMD EPYC).", "r²SCAN single point with band energies, 12 runs (8 atoms, 360 k-points): from 8 s (bands at 320 k-points) to 22 s (bands at 1,194 k-points) on 16 vCPUs (AMD EPYC), summing to 3.1 min.", "BoltzTraP2, band interpolation and Boltzmann transport, 4 runs (8 atoms, 8 bands): from 6 s (107 irreducible k-points) to 22 s (1,800 irreducible k-points) on 4 vCPUs (AMD EPYC), summing to 45 s.", "BoltzTraP2, band interpolation and Boltzmann transport (8 atoms, 8 bands, 4,777 irreducible k-points): 71 s on 32 vCPUs (AMD EPYC).", "Together these used 92 vCPU-minutes."]}}